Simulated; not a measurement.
{"formula": "TmCd", "space_group": "Pm-3m", "property": "the elastic constants, and the bulk, shear and Young's moduli, in a hybrid", "method": {"name": "small strains in a hybrid, starting from the crystal as relaxed in PBE0", "program": "dft", "run_in": "PBE0", "as_run": ["The DFT code strained the relaxed crystal in PBE0. Its stresses are corrected for a coarse k-mesh by runs of r²SCAN. r²SCAN has next to no gap there, so that correction is rough. With unscreened exchange a metal's shear constants may be further off."], "in_general": "The crystal is strained slightly along each independent direction, in the hybrid that relaxed it and its own magnetic order. Each cell's atoms are relaxed on a coarse k-mesh, and r²SCAN's change of stress on a fine one corrects for that, except in a magnetic or correlated insulator, or where a strain nearly closes r²SCAN's gap. The moduli are Hill's means at 0 K. The DFT code relaxes the crystal and each strained cell's atoms, and gives the stresses. Our own scripts combine them and fit the constants.", "caveats": ["Those differ slightly, which adds to the error of any difference between the runs, and can by itself fail a check.", "Our PAW files hold the 4f electrons of Tm in the core, as those of a trivalent ion, so its 4f moments and levels are left out unless a method treats that shell by name."]}, "caution": "Some of these results are doubtful; see the notes after them.", "values": {"bulk_modulus_in_GPa": 64, "shear_modulus_in_GPa": 36, "Young's_modulus_in_GPa": 90}, "structure": {"cell": {"a": 3.686}, "sites": [["Tm", "1a", 0, 0, 0], ["Cd", "1b", 0.5, 0.5, 0.5]], "relaxed_in": "PBE0", "starting_structure": "a measured one from the Crystallography Open Database"}, "notes_on_the_results": {"notes": ["The DFT code strained the relaxed crystal in PBE0. Its stresses are corrected for a coarse k-mesh by runs of r²SCAN. r²SCAN has next to no gap there, so that correction is rough. With unscreened exchange a metal's shear constants may be further off.", "Elastic constants in GPa (atoms relaxed under strains of about 2%): C₁₁ = 88.4, C₁₂ = 52.5, C₄₄ = 56.0.", "A polycrystal, by Hill's mean: bulk modulus 64.5 GPa, shear modulus 35.5 GPa, Young's modulus 90.0 GPa, Poisson's ratio 0.27.", "With 1,372 k-points on the coarse mesh in place of 864, the bulk and shear moduli are 64.4 and 35.7 GPa, and single strains' stiffnesses move by up to 3%.", "Held at the hybrid's lattice and not its own, and with its atoms relaxed, r²SCAN gives a bulk modulus of 62.5 GPa and a shear modulus of 31.7 GPa."], "on_the_method": {"caveats": ["With 1,372 k-points on the coarse mesh in place of 864, the bulk and shear moduli are 64.4 and 35.7 GPa, and single strains' stiffnesses move by up to 3%."]}}, "run_times": {"this_calculation": ["r²SCAN relaxation in a fixed cell for the elastic constants (2 atoms, 22×22×22 k-mesh, 1 step): 17 s on 4 vCPUs (Intel Xeon).", "r²SCAN relaxation in a fixed cell for the elastic constants, 2 runs (2 atoms, 22×22×22 k-mesh, 1 step): 10 to 23 s each on 16 vCPUs (AMD EPYC).", "PBE0 relaxation in a fixed cell for the elastic constants, 2 runs (2 atoms, 864 k-points, 1 step): 63 to 98 s each on 16 vCPUs.", "r²SCAN single point for the elastic constants, 4 runs (2 atoms): from 12 s (864 k-points) to 16 s (1,372 k-points) on 4 vCPUs (Intel Xeon), summing to 57 s.", "r²SCAN single point for the elastic constants, 2 runs (2 atoms, 22×22×22 k-mesh): 52 to 54 s each on 4 vCPUs (Intel Xeon).", "PBE0 single point for the elastic constants, 2 runs (2 atoms, 1,372 k-points): 61 s to 2.5 min each on 16 vCPUs (AMD EPYC).", "Together these used 2.0 vCPU-hours."]}}